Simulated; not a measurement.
{"formula": "CaCuO(AsO4)", "space_group": "P2_12_12_1", "property": "band gap under pressure", "method": {"name": "r²SCAN, from cells of slightly less and more volume with the shape and atoms relaxed, at 0 K", "program": "dft", "known_error": "In our tests of r²SCAN on nine mostly stiff crystals without moments, the gap's dE/d ln V was on average 1.0 eV from the measured one and its dE/dP 7 meV per GPa, though a soft crystal's error per GPa can be many times that."}, "notes": ["The remaining notes are on the crystal's structure and ground state.", "In our tests on oxides and fluorides of Cu or Ag that is beyond divalent, the gap in r²SCAN was typically 45 to 65% narrower than HSE06's, which may itself be too wide."], "caution": "Some of these results are doubtful; see the notes after them.", "structure": {"cell": {"a": 5.605, "b": 7.595, "c": 9.42}, "sites": [["Ca", "4a", 0.0187, 0.2069, 0.1702], ["Cu", "4a", 0.2481, 0.7498, 1], ["As", "4a", 0.0182, 0.5564, 0.695], ["O", "4a", 0.0019, 0.1394, 0.4171], ["O", "4a", 0.0022, 0.3538, 0.6027], ["O", "4a", 0.0803, 0.7128, 0.5753], ["O", "4a", 0.2456, 0.4606, 0.3022], ["O", "4a", 0.2476, 0.9308, 0.2314]], "relaxed_in": "r²SCAN", "starting_structure": "a calculated one from the Alexandria database"}, "values": {"gap_slope_with_pressure_meV_per_GPa": 10.9, "gap_slope_with_log_volume_eV": -0.62, "least_direct_gap_slope_with_log_volume_eV": -1.25, "hydrostatic_bulk_modulus_GPa": 56.8}, "ground_state": {"method": "r²SCAN", "program": "dft", "energy_above_hull_meV_per_atom": 71, "band_gap_eV": 0.78, "magnetic_order": "none"}, "notes_on_the_results": {"notes": ["With 2% less and more volume (steps of 0.02 in ln V), and the shape and atoms relaxed, the pressure changes by +1.20 and −1.07 GPa, which is a bulk modulus of 56.8 GPa. Each 1% of volume changes a by 0.07%, b by 0.49% and c by 0.43%.", "The r²SCAN gap changes by +14 meV when squeezed and by −11 meV when stretched, so dE/d ln V is −0.62 eV and dE/dP is 10.9 meV per GPa.", "The least direct gap changes by +26 meV when squeezed and by −24 meV when stretched, so its dE/d ln V is −1.25 eV and its dE/dP is 22.1 meV per GPa.", "A slope of under 1 eV in the volume is within the method's error, so even its sign is unsure."]}, "run_times": {"this_property": ["r²SCAN relaxation in a fixed cell, 8 runs (32 atoms, 90 k-points): from 24 s (2 steps) to 3.2 min (5 steps) on 16 vCPUs (Intel Xeon), summing to 11 min.", "r²SCAN single point with band energies, 3 runs (32 atoms, 60 k-points, bands at 54 k-points): 41 to 55 s each on 16 vCPUs (Intel Xeon), summing to 2.4 min.", "Together these used 3.7 vCPU-hours."]}}